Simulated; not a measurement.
{"material": "amorphous SiO₂/largely crystalline HfO₂ with an oxide layer of 75% Sr and 25% Ho", "family": "dipole layers between amorphous silica and largely crystalline hafnia", "design": {"dopant": "Sr", "codopant": "Ho", "share": 25}, "added_cations_1e14_per_cm2": {"Ho": 1.81, "Sr": 5.44}, "method": "Learned potentials made this structure. NEP89 quenched the two films, and PET-MAD relaxed them, and then, with every mass set to 25 u, melted the middle of the stack at 5000 K, held it at 3200 K for 4.5 ps, cooled it to 1400 K in 9 ps and then to 100 K, and relaxed it. r²SCAN in our DFT code at 500 eV (PAW, Γ point, dipole correction) then relaxed it for up to 12 steps, towards 0.12 eV/Å. Atoms tagged 0 stayed where the potentials put them, and those tagged 2 moved as one body. The undoped stacks' and crystalline oxides' values were calculated beforehand in our DFT code, with the same PAW files. A threshold shift is the vacuum step of a blank, which is the same stack with a layer of HfO₂, less this stack's. The learned potential is poor for open 4f shells, so it melted Y in place of Ho, and only the DFT relaxation tells the two apart. There Ho is trivalent, with its 4f electrons held in the core, so their levels are left out of the gap.", "check_against_measurements": "This method missed its check: for six elements, differences between mean shifts were 0.32 V off, where 0.25 was allowed and predicting no change gives 0.44. That supports a large change's direction, and not its size. The other quantities are unchecked. No measured shift was compared for Ho. Measured with Sr alone, in other stacks: the most negative of five caps of unknown dose (Kirsch et al., Applied Physics Letters, 2008), whose shifts were 0.25 to 0.6 V in size (Sivasubramani et al., VLSI Symposium 2007).", "limits": "There is no silicon channel, gate metal or fixed charge, and the layer was put at the interface by hand. The potentials have no explicit long-range electrostatics. PET-MAD's energies favour large dipoles more than r²SCAN's do, so it probably exaggerates differences between layers. The slab's free faces can set its gap. The melt's height is fixed by an assumed volume for each oxide, which the added thickness mostly repeats.", "note": "This is one small glass. Its step scatters from glass to glass by 0.6 to 1.2 V, depending on the layer, so only the mean of many is a prediction. A state's shares are as our DFT code divides it among the atoms, and another division would give other shares.", "caution": "Some of these results are doubtful; see the notes after them.", "zero_of_the_shifts": "The blank only adds HfO₂ to HfO₂, which should shift nothing, yet its vacuum step lies 0.26 ± 0.05 V from that of the stack with no layer, for an unknown cause. So the zero of these shifts is unsure by about that much, and those from the blank were mostly more negative than the measured ones.", "threshold_shift_of_all_cells_V": {"mean": -0.954, "standard_error": 0.081, "cells": 128, "mean_from_the_stack_with_no_layer": -0.689}, "r2SCAN": {"vacuum_step_hafnia_less_silica_eV": -0.577, "slab_gap_eV": 4.409, "highest_filled_state_shares": {"Si": 0.0, "O": 0.94, "Hf": 0.03, "Ho": 0.02, "Sr": 0.01}, "lowest_empty_state_shares": {"Si": 0.07, "O": 0.59, "Hf": 0.22, "Ho": 0.03, "Sr": 0.09}, "threshold_shift_V": -1.264, "largest_force_left_eV_per_angstrom": 0.093, "dopants": {"Ho": {"effective_coordination_number": 5.02, "oxygen_bond_angstrom": 2.263, "share_of_its_oxygens_on_Si": 0.42, "share_of_its_oxygens_on_Hf": 0.67}, "Sr": {"effective_coordination_number": 5.31, "oxygen_bond_angstrom": 2.525, "share_of_its_oxygens_on_Si": 0.61, "share_of_its_oxygens_on_Hf": 0.55}}, "Si_O_Si_bridges": 41, "oxygens_on_one_Si": 14, "O_O_bonds": 0}, "structure_from_the_learned_potentials": {"cell_angstrom": [10.5, 10.5, 29.0], "elements": "Si O O O O Si Si O O O Si O Si O O Si Si O Si Si O O O O O O O Si O O Si O O O O O O O Si O Si Si O O Si O Si O O O O Si O O O O Si O O O Si O O Si O O Si O O Si Si Si O O O O Hf O O Hf Hf O O O O O Hf O O O O O Hf O O O Hf O O O O O O Hf O O Hf Hf Hf O O O O O Hf O O Hf Hf Hf O O Hf O O Hf O O O O Hf Hf O O Hf O Hf O Hf Hf O Hf Hf O O O O O Ho Sr Sr Sr Sr O Sr O Ho Sr O O O", "tags": "11111010010010001101010101001101001111001001101010010010000111100101101111211121121112111212112221221111212212122111111222222121212211222212222211111111111111111", "positions_angstrom": [[7.69, 4.072, 12.329], [9.148, 7.933, 13.137], [4.315, 7.385, 12.006], [0.566, 8.68, 11.562], [8.831, 4.044, 13.556], [1.683, 9.349, 5.897], [9.196, 6.836, 9.588], [3.358, 4.165, 8.492], [4.925, 0.256, 5.654], [7.06, 10.398, 13.039], [9.61, 0.079, 6.081], [5.833, 0.377, 8.121], [4.75, 2.39, 10.678], [0.012, 7.313, 8.773], [5.95, 8.423, 5.325], [5.747, 9.278, 8.391], [7.62, 2.503, 9.872], [4.097, 3.634, 11.498], [7.364, 8.308, 6.169], [8.562, 3.43, 15.131], [2.105, 6.207, 7.74], [10.441, 9.121, 16.178], [8.967, 1.576, 5.903], [0.723, 1.054, 14.149], [4.511, 8.769, 7.446], [5.434, 8.664, 9.889], [7.072, 8.589, 7.752], [4.584, 9.181, 5.851], [7.718, 1.126, 10.75], [1.677, 2.726, 12.111], [1.116, 0.447, 8.202], [3.169, 1.583, 14.129], [8.209, 4.13, 6.593], [3.106, 8.949, 5.174], [9.845, 6.287, 11.036], [3.83, 6.52, 9.56], [6.017, 2.877, 9.769], [6.87, 5.412, 12.428], [8.014, 2.541, 6.825], [8.266, 6.064, 8.494], [9.694, 7.846, 11.665], [0.682, 6.831, 7.368], [0.907, 7.991, 6.29], [6.818, 2.671, 12.684], [6.76, 1.109, 12.08], [1.533, 2.036, 8.187], [1.922, 1.443, 13.105], [8.243, 2.182, 8.397], [1.922, 4.897, 10.407], [2.145, 10.183, 7.209], [6.48, 2.259, 6.417], [1.677, 9.682, 10.946], [10.131, 0.107, 7.638], [10.202, 5.732, 6.712], [8.008, 1.942, 15.079], [7.892, 6.78, 6.0], [8.597, 5.654, 6.944], [3.987, 2.076, 7.227], [8.492, 9.428, 5.761], [2.511, 5.044, 13.006], [2.531, 4.083, 11.729], [2.874, 8.841, 10.312], [8.288, 3.68, 10.807], [5.31, 1.259, 6.858], [0.48, 10.253, 5.203], [3.54, 1.83, 9.769], [3.064, 2.584, 8.425], [1.054, 0.03, 9.749], [5.188, 1.124, 11.595], [2.675, 5.5, 9.06], [4.1, 7.816, 10.476], [9.355, 7.972, 16.658], [8.467, 2.689, 17.916], [5.572, 0.306, 18.098], [2.024, 9.375, 22.013], [5.788, 5.614, 17.92], [7.112, 9.467, 18.356], [4.48, 5.176, 15.514], [9.022, 9.375, 22.011], [3.76, 9.528, 18.563], [2.238, 6.83, 19.633], [3.774, 9.049, 23.825], [3.825, 5.466, 20.153], [0.497, 1.533, 17.695], [7.214, 0.172, 20.138], [2.019, 1.402, 21.811], [10.254, 3.753, 17.864], [2.899, 6.315, 17.866], [5.332, 8.285, 18.024], [5.523, 4.124, 22.011], [8.871, 10.484, 18.172], [9.024, 4.127, 22.015], [5.45, 6.836, 19.628], [7.352, 4.314, 15.842], [3.773, 1.356, 23.765], [0.272, 6.608, 23.776], [3.775, 10.488, 22.295], [7.315, 7.911, 19.635], [7.273, 6.607, 23.771], [2.024, 4.127, 22.01], [8.863, 5.236, 18.236], [3.823, 0.447, 20.04], [5.146, 3.233, 18.726], [7.112, 4.055, 18.594], [0.276, 3.797, 23.824], [1.81, 8.725, 18.911], [5.523, 7.903, 23.401], [0.272, 10.49, 22.296], [3.905, 6.358, 13.908], [7.272, 3.797, 23.826], [10.313, 3.076, 19.758], [0.272, 9.051, 23.824], [9.021, 1.403, 21.814], [10.076, 3.679, 15.767], [3.884, 4.6, 17.39], [2.501, 10.415, 17.129], [2.343, 7.212, 14.553], [5.626, 1.532, 19.727], [8.988, 6.615, 19.684], [9.022, 7.903, 23.402], [9.024, 6.654, 21.817], [3.774, 6.607, 23.773], [5.522, 2.652, 23.401], [5.521, 1.402, 21.815], [0.273, 1.357, 23.768], [9.005, 1.519, 19.632], [7.271, 9.048, 23.826], [0.174, 0.23, 20.085], [5.521, 6.65, 21.818], [7.788, 8.542, 16.59], [9.023, 2.652, 23.4], [2.022, 7.904, 23.405], [7.283, 2.707, 20.093], [7.21, 5.439, 20.165], [0.273, 5.242, 22.302], [5.524, 9.374, 22.009], [3.774, 5.241, 22.3], [7.274, 1.356, 23.772], [0.434, 10.033, 18.142], [7.274, 5.239, 22.299], [2.022, 6.654, 21.82], [2.023, 2.652, 23.397], [7.274, 10.49, 22.298], [3.773, 3.798, 23.825], [9.234, 6.636, 15.814], [0.376, 5.927, 20.064], [5.546, 7.413, 14.457], [3.897, 8.083, 20.068], [1.933, 2.062, 16.103], [5.474, 2.518, 14.885], [2.164, 9.444, 14.877], [2.07, 2.366, 19.705], [6.69, 7.923, 12.389], [9.741, 7.912, 18.269], [8.974, 10.417, 14.527], [1.786, 3.898, 17.626], [6.675, 6.436, 15.954], [0.203, 5.793, 14.097], [2.167, 0.086, 12.194], [3.839, 2.778, 16.541], [8.588, 8.157, 10.414]]}, "structure_after_r2SCAN": {"cell_angstrom": [10.5, 10.5, 29.0], "elements": "Si O O O O Si Si O O O Si O Si O O Si Si O Si Si O O O O O O O Si O O Si O O O O O O O Si O Si Si O O Si O Si O O O O Si O O O O Si O O O Si O O Si O O Si O O Si Si Si O O O O Hf O O Hf Hf O O O O O Hf O O O O O Hf O O O Hf O O O O O O Hf O O Hf Hf Hf O O O O O Hf O O Hf Hf Hf O O Hf O O Hf O O O O Hf Hf O O Hf O Hf O Hf Hf O Hf Hf O O O O O Ho Sr Sr Sr Sr O Sr O Ho Sr O O O", "tags": "11111010010010001101010101001101001111001001101010010010000111100101101111211121121112111212112221221111212212122111111222222121212211222212222211111111111111111", "positions_angstrom": [[7.694, 4.276, 12.214], [9.068, 8.159, 13.059], [4.33, 7.429, 11.957], [0.588, 8.709, 11.551], [8.857, 4.271, 13.408], [1.683, 9.349, 5.897], [9.177, 6.877, 9.58], [3.358, 4.165, 8.492], [4.925, 0.256, 5.654], [7.05, 10.612, 13.104], [9.61, 0.079, 6.081], [5.833, 0.377, 8.121], [4.765, 2.462, 10.64], [0.012, 7.313, 8.773], [5.95, 8.423, 5.325], [5.747, 9.278, 8.391], [7.631, 2.581, 9.852], [4.116, 3.742, 11.4], [7.364, 8.308, 6.169], [8.638, 3.683, 14.993], [2.105, 6.207, 7.74], [10.588, 9.34, 15.987], [8.967, 1.576, 5.903], [0.823, 1.217, 14.097], [4.511, 8.769, 7.446], [5.44, 8.68, 9.883], [7.072, 8.589, 7.752], [4.584, 9.181, 5.851], [7.756, 1.251, 10.791], [1.706, 2.789, 11.998], [1.116, 0.447, 8.202], [3.267, 1.761, 13.995], [8.209, 4.13, 6.593], [3.106, 8.949, 5.174], [9.797, 6.38, 11.056], [3.847, 6.521, 9.533], [6.024, 2.914, 9.707], [6.869, 5.614, 12.279], [8.014, 2.541, 6.825], [8.266, 6.064, 8.494], [9.657, 7.969, 11.619], [0.682, 6.831, 7.368], [0.907, 7.991, 6.29], [6.811, 2.885, 12.603], [6.777, 1.291, 12.105], [1.533, 2.036, 8.187], [1.996, 1.546, 13.023], [8.243, 2.182, 8.397], [1.894, 4.964, 10.399], [2.145, 10.183, 7.209], [6.48, 2.259, 6.417], [1.7, 9.708, 10.938], [10.131, 0.107, 7.638], [10.202, 5.732, 6.712], [8.084, 2.197, 14.952], [7.892, 6.78, 6.0], [8.597, 5.654, 6.944], [3.987, 2.076, 7.227], [8.492, 9.428, 5.761], [2.563, 5.09, 12.989], [2.557, 4.156, 11.695], [2.878, 8.857, 10.277], [8.283, 3.818, 10.705], [5.31, 1.259, 6.858], [0.48, 10.253, 5.203], [3.558, 1.842, 9.765], [3.064, 2.584, 8.425], [1.05, 0.046, 9.748], [5.218, 1.238, 11.596], [2.675, 5.5, 9.06], [4.099, 7.826, 10.432], [9.491, 8.213, 16.474], [8.607, 2.974, 17.711], [5.713, 0.601, 17.878], [2.163, 9.688, 21.792], [5.912, 5.909, 17.722], [7.248, 9.759, 18.138], [4.608, 5.294, 15.369], [9.162, 9.688, 21.79], [3.895, 9.821, 18.366], [2.363, 7.12, 19.407], [3.913, 9.362, 23.605], [3.958, 5.762, 19.917], [0.606, 1.82, 17.522], [7.356, 0.462, 19.91], [2.159, 1.715, 21.59], [10.381, 4.051, 17.669], [3.01, 6.592, 17.641], [5.464, 8.576, 17.8], [5.662, 4.436, 21.791], [9.004, 10.762, 17.93], [9.163, 4.44, 21.794], [5.591, 7.137, 19.413], [7.453, 4.58, 15.725], [3.912, 1.669, 23.545], [0.411, 6.921, 23.555], [3.914, 10.801, 22.074], [7.451, 8.203, 19.404], [7.412, 6.92, 23.55], [2.163, 4.44, 21.789], [8.985, 5.526, 18.043], [3.965, 0.748, 19.825], [5.274, 3.538, 18.559], [7.246, 4.348, 18.389], [0.415, 4.11, 23.604], [1.944, 9.006, 18.707], [5.662, 8.215, 23.181], [0.411, 10.803, 22.075], [3.973, 6.475, 13.83], [7.411, 4.11, 23.606], [10.456, 3.364, 19.551], [0.411, 9.363, 23.604], [9.16, 1.716, 21.594], [10.173, 3.932, 15.569], [3.984, 4.834, 17.253], [2.604, 10.7, 16.94], [2.403, 7.343, 14.421], [5.772, 1.821, 19.512], [9.117, 6.899, 19.482], [9.162, 8.216, 23.181], [9.163, 6.967, 21.596], [3.914, 6.92, 23.553], [5.662, 2.964, 23.18], [5.66, 1.715, 21.594], [0.412, 1.67, 23.547], [9.15, 1.811, 19.407], [7.41, 9.361, 23.605], [0.3, 0.505, 19.87], [5.66, 6.963, 21.597], [7.928, 8.798, 16.377], [9.162, 2.964, 23.18], [2.161, 8.217, 23.184], [7.425, 2.998, 19.875], [7.336, 5.74, 19.953], [0.413, 5.555, 22.081], [5.663, 9.686, 21.788], [3.913, 5.553, 22.079], [7.413, 1.668, 23.551], [0.566, 10.312, 17.946], [7.413, 5.552, 22.079], [2.161, 6.967, 21.6], [2.162, 2.964, 23.176], [7.414, 10.802, 22.077], [3.912, 4.11, 23.604], [9.349, 6.857, 15.669], [0.512, 6.213, 19.844], [5.553, 7.622, 14.388], [4.032, 8.382, 19.848], [2.028, 2.289, 15.944], [5.561, 2.74, 14.852], [2.306, 9.584, 14.778], [2.225, 2.673, 19.493], [6.668, 8.168, 12.329], [9.874, 8.188, 18.081], [9.054, 10.656, 14.466], [1.896, 4.193, 17.416], [6.808, 6.705, 15.82], [0.291, 5.964, 13.97], [2.208, 0.138, 12.164], [3.912, 2.968, 16.482], [8.6, 8.255, 10.325]]}, "notes_on_the_results": {"known_limit": "Where our DFT code holds a lanthanide's 4f shell in the core, it uses pslibrary's PAW files with an added f projector. That projector was set by agreement with VASP, so a repeat in VASP isn't wholly independent. "}, "run_times": ["melt and quench of 2 cells with the learned potential PET-MAD, 64 runs (161 atoms): 2,515 to 6,656 s each on 4 vCPUs (AMD EPYC, Intel Xeon).", "r²SCAN relaxation in our DFT code, 128 runs (161 atoms): 128 to 1,848 s each on 16 vCPUs (AMD EPYC, Intel Xeon).", "HSE06 single point in our DFT code, 4 runs (161 atoms): 502 to 836 s each on 16 vCPUs (AMD EPYC, Intel Xeon)."]}